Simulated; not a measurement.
{"formula": "Cs2Hg6S7", "space_group": "P4_2nm", "property": "the band gap in LAK, TASK, mTASK or HLE17, semilocal stand-ins for a hybrid", "method": {"name": "a meta-GGA made for gaps, starting from the crystal as relaxed in r²SCAN+rVV10", "program": "VASP 6.6.1", "settings": {"functional": "TASK"}, "run_in": "TASK", "in_general": "Each meta-GGA is self-consistent on the ground state's structure and magnetic order, without spin–orbit coupling. Against measured gaps, our mean signed errors for s–p semiconductors and for insulators over 4.5 eV were: TASK +0.1 and −0.5 eV, mTASK +0.4 and +0.5, LAK −0.2 and −2.4, HLE17 −0.3 and −1.7, and r²SCAN −0.6 and −2.5. All were low for oxides with empty d shells, and TASK averaged −0.7 in oxides and fluorides. VASP gives the levels, and our own scripts find the band edges. Any check in GPAW calls Libxc through a wrapper of our own for LAK and HLE17, and makes some of its PAW files afresh."}, "structure": {"cell": {"a": 14.006, "c": 4.173}, "sites": [["Cs", "4c", 0.1694, 0.1694, 0], ["Hg", "4c", 0.4014, 0.4014, 0.1083], ["Hg", "8d", 0.0749, 0.652, 0.0085], ["S", "2a", 0, 0, 0.284], ["S", "4c", 0.3163, 0.3163, 0.5061], ["S", "8d", 0.0205, 0.3062, 0.5077]], "relaxed_in": "r²SCAN+rVV10", "starting_structure": "a measured one from the Crystallography Open Database"}, "values": {"band_gap_in_TASK_in_eV": 1.47, "excess_of_the_least_direct_gap_over_the_band_gap_in_TASK_in_eV": 0}, "notes_on_the_results": {"notes": ["Band gap in TASK, by VASP, on the structure that r²SCAN+rVV10 gave: 1.47 eV, direct, at Γ.", "Band gap in r²SCAN+rVV10 itself, by our DFT code in the ground state: 0.97 eV, direct, at Γ."]}, "run_times": {"this_calculation": ["VASP, TASK ground state and band-edge search (30 atoms, 20 k-points): 44 min on 16 vCPUs (AMD EPYC)."]}}